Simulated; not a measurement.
{"formula": "YCuS2", "space_group": "Pnma", "property": "self-trapping of a carrier as a small polaron", "of": {"carrier": "hole"}, "method": {"name": "r²SCAN supercell at one k-point, searched from several distortions in PBEsol, with the carrier's self-interaction avoided by taking its energy from an orbital of the distorted, neutral cell and its forces from a run with a twentieth of it", "program": "VASP 6.6.1, with our DFT code for the permittivities", "known_error": "In 34 cases in oxides and halides, of which only three were free holes, it agreed with measurement on whether a carrier traps itself."}, "notes": ["A starting distortion around a single atom was calculated for Cu and S, and for no other element.", "The remaining notes are on the crystal's structure and ground state.", "r²SCAN puts Cu's and Ag's filled d levels too high, so such a compound's gap is typically 0.6 to 1.1 eV too narrow, and can close."], "caution": "Some of these results are doubtful; see the notes after them.", "structure": {"cell": {"a": 13.454, "b": 3.946, "c": 6.245}, "sites": [["Y", "4c", 0.1345, 0.25, 0.0023], ["Cu", "4c", 0.4565, 0.25, 0.1218], ["S", "4c", 0.2979, 0.25, 0.2562], ["S", "4c", 0.4612, 0.25, 0.7461]], "relaxed_in": "r²SCAN", "starting_structure": "a measured one from the Crystallography Open Database"}, "values": {"trapping_energy_eV": 0.0}, "ground_state": {"method": "r²SCAN", "program": "our DFT code", "energy_above_hull_meV_per_atom": 0, "magnetic_order": "none"}, "notes_on_the_results": {"notes": ["The supercell has 64 atoms, and its images lie 10.1 Å apart. In that cell, at one mean-value k-point, away from Γ, VASP relaxed six starting distortions with PBEsol, in which none bound the hole, and then the likeliest of them with r²SCAN. In r²SCAN, at that k-point, the undistorted cell's highest filled orbital is 59% on Cu, 36% on S and 5% on Y, counting only what lies within spheres about the atoms.", "No self-trapped hole was found. From the likeliest starting structure it spread too far to count as localised in both functionals, even when the forces that it exerts on the atoms were artificially increased. So the trapping energy is given as 0. A large polaron, wider than the cell, isn't ruled out.", "Another form of this crystal is 1 meV per atom lower, so this one may be unstable to a distortion that this supercell can't hold."]}, "run_times": {"this_property": ["Our DFT code, r²SCAN single point (16 atoms, 30 k-points): 10 s on 4 vCPUs (AMD EPYC).", "Our DFT code, r²SCAN DFPT Γ-point phonons, permittivity and Born charges with their ground state (16 atoms, 48 k-points, further k-points of its own for the field's response): 88 s on 16 vCPUs (AMD EPYC).", "pydefect, finite-size charge corrections, 3 runs: 3 s each on 4 vCPUs, summing to 9 s."]}}